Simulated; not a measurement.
{"formula": "Cd2B2O5", "space_group": "P-1", "property": "lattice thermal conductivity", "of": {"temperature_K": 600}, "method": {"name": "the phonons' Boltzmann equation with three-phonon, four-phonon and isotope scattering, and wave-like tunnelling between branches, on forces from r²SCAN", "program": "The DFT code, phono3py 4.13 and FourPhonon 1.3, with our own scripts for the force constants", "known_error": "In our tests near 300 K, some in PBEsol, crystals that were too anharmonic for this method or had imaginary modes came out at 0.3 to 4 times the measured value."}, "notes": ["An element's sites are numbered in the order in which the structure lists them.", "Wavevectors q are in the reciprocal axes of the conventional cell.", "The remaining notes are on the crystal's structure and ground state.", "The gap in r²SCAN is typically 20 to 30% too narrow, by our tests."], "caution": "Some of these results are doubtful; see the notes after them.", "structure": {"cell": {"a": 3.45, "b": 6.372, "c": 9.965, "alpha": 105.72, "beta": 90.78, "gamma": 91.82}, "sites": [["Cd", "2i", 0.2257, 0.3473, 0.0924], ["Cd", "2i", 0.2495, 0.7764, 0.6255], ["B", "2i", 0.3227, 0.8745, 0.1813], ["B", "2i", 0.3284, 0.3274, 0.656], ["O", "2i", 0.2007, 0.0802, 0.1981], ["O", "2i", 0.2569, 0.2922, 0.5177], ["O", "2i", 0.2713, 0.705, 0.0645], ["O", "2i", 0.2737, 0.524, 0.7495], ["O", "2i", 0.4767, 0.1527, 0.6999]], "relaxed_in": "r²SCAN", "starting_structure": "a measured one from the Crystallography Open Database"}, "values": {"conductivity_W_per_m_K": null}, "ground_state": {"method": "r²SCAN", "program": "dft", "energy_above_hull_meV_per_atom": 0, "magnetic_order": "none"}, "notes_on_the_results": {"notes": ["The conductivity isn't settled, since at 600 K the calculated widths of its phonons are on average 9.2% of their frequencies, and we trust this perturbation theory only up to 8%. The fitted force constants give no imaginary phonon.", "The solution itself came to 1.45 W/(m K), as a mean over directions. That and the figures below may be far off, and count as no values. In our tests, crystals that were too anharmonic mostly came out at 0.4 to 0.9 times their measured conductivities, but CuI at 4 times. The force constants were fitted to the forces in 142 randomly displaced supercells, with Born charges found by perturbation theory with r²SCAN.", "By direction, the solution came to 1.50 W/(m K) along a, 1.43 along b and 1.44 along c, and its principal values are 1.14, 1.41 and 1.80. The lowest lies 47° from b.", "The heat capacity is 3.01 MJ/(m³ K). In displacements as large as classical thermal motion's, the cubic forces are 20% of the harmonic ones. The strongest bonds set that figure, which says little of a loosely held atom. Over all the modes, most of which carry little heat, the phonons' widths are on average 9.2% of their frequencies. Four-phonon collisions make 32% of the scattering of those that carry the heat.", "Half of the heat is carried by phonons below 48 cm⁻¹, and nine tenths below 283, in a spectrum that reaches 1493 and whose widest gap runs from 812 to 1007. Half is carried by free paths of over 6.4 nm, in modes that hold 0.64% of the heat capacity. Half is carried by phonons that are faster than 2.4 km/s, and half by those that live longer than 2.5 ps. These medians follow whichever modes still carry the heat, so more scattering can raise them.", "By frequency, in steps of 100 cm⁻¹ from zero, the shares of the heat are 76, 10, 5, 3, 1, 0, 0 and 1%, with 4% above 800. By branch, counted from the lowest at each wavevector, the first 6 carry 21, 30, 15, 3, 2 and 3%, and the other 48 together 26%.", "These are the 8 modes with the largest shares of the heat on this mesh of 385 wavevectors, each with its number of equivalent wavevectors, its frequency, speed and lifetime, and their joint share: branch 3 at q = (0, 0, 1/5), ×2, 43 cm⁻¹, 5.7 km/s, 6.3 ps, 3.8%; branch 2 at q = (1/11, 0, 0), ×2, 23 cm⁻¹, 3.3 km/s, 13 ps, 3.7%; branch 3 at q = (1/11, 0, 0), ×2, 45 cm⁻¹, 5.0 km/s, 5.7 ps, 3.5%; branch 2 at q = (1/11, 0, −1/5), ×2, 27 cm⁻¹, 2.8 km/s, 23 ps, 3.5%; branch 2 at q = (0, 0, 1/5), ×2, 20 cm⁻¹, 3.0 km/s, 19 ps, 3.1%; branch 1 at q = (1/11, 0, 0), ×2, 20 cm⁻¹, 2.6 km/s, 11 ps, 1.8%; branch 1 at q = (1/11, 0, −1/5), ×2, 23 cm⁻¹, 2.4 km/s, 15 ps, 1.8%; branch 3 at q = (0, 1/7, 0), ×2, 44 cm⁻¹, 5.4 km/s, 2.7 ps, 1.6%. The modes nearest Γ also stand for the longer waves that the mesh misses, so their shares, and those of the lowest frequencies, depend on the mesh. The four-phonon rates are sampled at random, so the lifetime and share of a mode that is scattered mostly that way can be far off.", "It would be 33% higher without four-phonon scattering, 1% higher with one isotope of each element, and the same by relaxation times, which treat every collision as resisting the flow. Tunnelling between modes gives 40% of it, or 0.57 W/(m K), which is left out of the shares of the heat above. Our own correction for the longest sound waves, which phono3py's mesh samples poorly, gives 10% of the conductivity. In grains of 100 nm, whose walls scatter every phonon, it is 1.33 W/(m K), or 92% as much. That includes 0.57 W/(m K) of tunnelling, which was calculated again with the walls' scattering added to the modes' widths. Of the heat in those grains, tunnelling aside, half is carried below 55 cm⁻¹ and nine tenths below 307, and the lowest three branches carry 61%. With tunnelling, the conductivity within such a grain is 1.37 W/(m K) along a, 1.34 along b and 1.31 along c. Tunnelling isn't calculated again for the mean values without four-phonon scattering and with one isotope of each element, but is held at 0.57 W/(m K).", "By the fitted force constants, the lowest optical mode at Γ is 60 cm⁻¹, moving the atoms mostly along a, with 75% of its kinetic energy on Cd (45% on Cd2 and 30% on Cd1) and 24% on O (15% on O2); and the lowest mode of the waves that double the cell, at q = (0, 0, 1/2), is 28 cm⁻¹, with 70% of its kinetic energy on Cd (46% on Cd1 and 23% on Cd2) and 25% on O. Under 40 cm⁻¹ the fit can be off by tens of cm⁻¹, and can hide a weak instability. A mode can be low because its atoms are heavy, so these shares needn't show which atom is held most loosely.", "At 600 K its phonons are strongly damped. Heat then also shifts their frequencies, which is left out, and can change the value by a third or more.", "A separate calculation of its harmonic spectrum, by frozen waves, found no imaginary mode at its own wavevectors."]}, "run_times": {"this_property": ["Drawing of randomly displaced supercells: 3 s on 4 vCPUs (AMD EPYC).", "r²SCAN single point, 120 runs: from 4 s (54 atoms, 2×2×2 k-mesh) to 24 s (90 atoms, 8 k-points) on 16 vCPUs, summing to 20 min.", "r²SCAN single point, 26 runs: from 15 s (90 atoms, 2 k-points) to 24 s (72 atoms, 4 k-points) on 4 vCPUs (AMD EPYC), summing to 8.8 min.", "r²SCAN DFPT permittivity and Born charges with their ground state (18 atoms, 48 k-points, further k-points of its own for the field's response): 27 s on 16 vCPUs (AMD EPYC).", "phono3py and FourPhonon, phonon Boltzmann transport with three-phonon scattering and randomly sampled four-phonon processes, after a fit of force constants to given forces (18 atoms, 385 three-phonon q-points): 17 min on 16 vCPUs (Intel Xeon).", "Together these used 11 vCPU-hours."]}}